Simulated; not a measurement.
{"formula": "Mg2SnS", "space_group": "R-3m", "property": "optical response and colour of a metal", "method": {"name": "r²SCAN", "program": "dft", "known_error": "In our tests on 21 metals, its reflectance near 633 nm missed the measured one by 4 percentage points in the median, but by 19 to 28 in copper, TiN and AuAl₂, and in an earlier test by 38 in VN."}, "notes": ["The spectrum is that of independent particles, without local fields or spin–orbit coupling. The free electrons' damping isn't calculated, but taken as 0.1 eV. The transitions between bands are smeared by 0.1 eV, and their lifetimes, which would smooth peaks and dips, are left out.", "The lowest plasmon is taken as the first energy at which ε₁ rises through zero with an ε₂ under 2, or under 5 if that zero is sharp. The strongest peak of energy loss can lie far higher. Over 8 eV ε₁ often grazes zero, so the plasmon can be many eV wide, and another zero could have counted. Its energy hasn't been tested against measurement."], "values": {"unscreened_plasma_energy_of_free_electrons_eV": 5.6, "least_unscreened_plasma_energy_over_polarisations_eV": 0.43, "polarisation_of_plasmon_and_onset": "across c", "lowest_plasmon_eV": 15.58, "interband_onset_eV": 1.3, "reflectance_percent": {"450 nm": 46, "550 nm": 52, "633 nm": 55, "650 nm": 54}, "permittivity_at_633_nm": {"ε1": -2.1, "ε2": 8.8}, "interband_ε2": {"0.5 eV": 0.0, "0.75 eV": 0.01, "1 eV": 0.24, "1.25 eV": 0.63, "1.5 eV": 8.2, "2 eV": 7.8, "3 eV": 5.7, "5 eV": 6.7}, "plasmonic_quality_−ε1/ε2_at_633_nm": 0.24, "colour_CIELAB": {"L*": 77, "a*": 0, "b*": 6, "C*": 6}, "sunlight_absorbed_by_an_opaque_piece_percent": 45, "daylight_through_a_10_nm_film_percent": 38, "width_of_hyperbolic_range_eV": 1.08, "absorption_of_a_small_sphere_in_water_um2_per_um3": {"400 to 700 nm": 23, "700 to 1350 nm": 5.5}, "mean_interband_ε2_from_800_to_2500_nm": 1.3}, "structure": {"cell": {"a": 3.613, "c": 22.304}, "sites": [["Mg", "6c", 0, 0, 0.2343], ["Sn", "3a", 0, 0, 0], ["S", "3b", 0, 0, 0.5]], "relaxed_in": "r²SCAN", "starting_structure": "a calculated one from the Alexandria database"}, "ground_state": {"method": "r²SCAN", "program": "dft", "energy_above_hull_meV_per_atom": 80, "magnetic_order": "none"}, "notes_on_the_results": {"notes": ["A reflectance is a flat surface's at normal incidence, and the colour is that of its mirror reflection in daylight. They and ε are means over polarisations. The film is free-standing, and the sunlight is AM1.5G. The sphere is far smaller than the wavelength, and a value for a range is a mean over photon energy.", "The crystal is so anisotropic that the film is calculated from the whole tensor of ε, and not from its mean. The film's value is the daylight that passes through flat grains which are much wider than the wavelength, averaged over all their orientations, for unpolarised light that falls face on. A single crystal 10 nm thick would pass 30 to 49%, depending on its orientation. A film whose grains are far smaller than its thickness would pass 40%, by Bruggeman's effective medium. We haven't tested either model of the grains against a measured film, and grains of a size between them can give a value outside both.", "The free electrons' plasma energy is 5.60 eV (6.9 across c and 0.4 along c). The plasmon is given for light polarised across c, where the crystal conducts best. That polarisation's ε₁ first rises through zero at 1.43 eV, but with an ε₂ of 7.0 that is too damped to count as a plasmon. The lowest zero that is sharp, or has little loss, is the plasmon at 15.58 eV.", "Up to 8 eV, the mean ε₂ of the transitions between bands has local peaks of 12 at 1.7 eV, 13 at 4.2 eV and 5.6 at 7.2 eV. For light polarised across c, the ε₂ of the transitions between bands first reaches 1 at 1.30 eV. A clear window, in which it stays under 1 just above the plasmon, is looked for only where the plasmon lies under 5 eV.", "At 633 nm, by axis, ε is −9.7 + 12i across c and 13 + 1.4i along c. Depending on the polarisation, it reflects 66% across c and 32% along c, a contrast of 33 points by the unrounded values.", "Between 0.5 and 5 eV, a small sphere of it in water absorbs with its most prominent peak at 1.38 eV, where its cross-section for each volume is 22 μm² per μm³ and ε is −4.3 + 4.3i for the polarisation that absorbs most. By 5 eV that cross-section has risen further, to 76. The sphere's plasmon needs ε₁ near −3.5 and a small ε₂.", "From 0.3 eV, the lowest energy that is looked at, to 1.38 eV the crystal is hyperbolic: ε₁ is negative for one polarisation and positive for another, and in both larger in size than ε₂. The loss matters least at 0.92 eV, where ε is −43 + 6.1i across c and 11 + 0.12i along c. Its upper end is set by the negative ε₁, and just beyond it ε is −3.5 + 4.6i across c."]}, "run_times": {"this_property": ["r²SCAN single point with independent-particle optics (4 atoms, 722 k-points, 361-point k-mesh for the optics, 46 bands, k·p interpolation between the k-points): 29 s on 4 vCPUs (AMD EPYC)."]}}